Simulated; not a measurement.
{"formula": "La2ScZn3Ga4", "space_group": "P-4m2", "property": "optical response and colour of a metal", "method": {"name": "r²SCAN", "program": "dft", "known_error": "In our tests on 21 metals, its reflectance near 633 nm missed the measured one by 4 percentage points in the median, but by 19 to 28 in copper, TiN and AuAl₂, and in an earlier test by 38 in VN."}, "notes": ["The spectrum is that of independent particles, without local fields or spin–orbit coupling. The free electrons' damping isn't calculated, but taken as 0.1 eV. The transitions between bands are smeared by 0.1 eV, and their lifetimes, which would smooth peaks and dips, are left out.", "A reflectance is a flat surface's at normal incidence, and the colour is that of its mirror reflection in daylight. They and ε are means over polarisations. The film is free-standing and has that mean ε, and the sunlight is AM1.5G. The sphere is far smaller than the wavelength, and a value for a range is a mean over photon energy.", "r²SCAN misplaces the f levels of La, so the transitions from or to them are unreliable.", "The lowest plasmon is taken as the first energy at which ε₁ rises through zero with an ε₂ under 2, or under 5 if that zero is sharp. The strongest peak of energy loss can lie far higher. Over 8 eV ε₁ often grazes zero, so the plasmon can be many eV wide, and another zero could have counted. Its energy hasn't been tested against measurement."], "values": {"unscreened_plasma_energy_of_free_electrons_eV": 2.86, "least_unscreened_plasma_energy_over_polarisations_eV": 1.18, "polarisation_of_plasmon_and_onset": "across c", "lowest_plasmon_eV": 13.19, "interband_onset_eV": null, "reflectance_percent": {"450 nm": 55, "550 nm": 57, "633 nm": 61, "650 nm": 61}, "permittivity_at_633_nm": {"ε1": -4.4, "ε2": 26}, "interband_ε2": {"0.5 eV": 63, "0.75 eV": 45, "1 eV": 37, "1.25 eV": 33, "1.5 eV": 30, "2 eV": 25, "3 eV": 14, "5 eV": 7.9}, "plasmonic_quality_−ε1/ε2_at_633_nm": 0.17, "colour_CIELAB": {"L*": 81, "a*": 2, "b*": 2, "C*": 3}, "sunlight_absorbed_by_an_opaque_piece_percent": 40, "daylight_through_a_10_nm_film_percent": 21, "width_of_hyperbolic_range_eV": 0.0, "absorption_of_a_small_sphere_in_water_um2_per_um3": {"400 to 700 nm": 14, "700 to 1350 nm": 4.3}, "mean_interband_ε2_from_800_to_2500_nm": 39}, "structure": {"cell": {"a": 4.335, "c": 11}, "sites": [["La", "2g", 0, 0.5, 0.2625], ["Sc", "1a", 0, 0, 0], ["Zn", "1b", 0.5, 0.5, 0], ["Zn", "2g", 0, 0.5, 0.6275], ["Ga", "1c", 0.5, 0.5, 0.5], ["Ga", "1d", 0, 0, 0.5], ["Ga", "2g", 0, 0.5, 0.8529]], "relaxed_in": "r²SCAN", "starting_structure": "a calculated one from the Alexandria database"}, "ground_state": {"method": "r²SCAN", "program": "dft", "energy_above_hull_meV_per_atom": 75, "magnetic_order": "none"}, "notes_on_the_results": {"notes": ["The free electrons' plasma energy is 2.86 eV (3.4 across c and 1.2 along c). The plasmon is given for light polarised across c, where the crystal conducts best. That polarisation's ε₁ first rises through zero at 0.96 eV, but with an ε₂ of 32 that is too damped to count as a plasmon. The lowest zero that is sharp, or has little loss, is the plasmon at 13.19 eV.", "For light polarised across c, the ε₂ of the transitions between bands is already over 1 at 0.3 eV, the lowest energy that is looked at, so no onset is given. A clear window, in which it stays under 1 just above the plasmon, is looked for only where the plasmon lies under 5 eV.", "The absorption of a small sphere of it in water has no strong, clear peak between 0.5 and 5 eV, but rises to 68 μm² per μm³ by 5 eV. The sphere's plasmon needs ε₁ near −3.5 and a small ε₂.", "From 0.3 eV, the lowest energy that is looked at, to 0.95 eV, ε₁ is negative for one polarisation and positive for another, and that is the widest of several such stretches. But to count as hyperbolic it has to be larger in size than ε₂ in both, and no such range is 0.05 eV wide. Within that stretch it comes nearest at 0.30 eV, where ε is −75 + 119i across c and 65 + 67i along c."]}, "run_times": {"this_property": ["r²SCAN single point with independent-particle optics (10 atoms, 294 k-points, 147-point k-mesh for the optics, 150 bands, k·p interpolation between the k-points): 81 s on 4 vCPUs (AMD EPYC)."]}}